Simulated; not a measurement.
{"formula": "Ba2SrAu6", "space_group": "P6/mmm", "property": "electric field gradients and quadrupole couplings", "method": {"name": "r²SCAN", "program": "dft", "known_error": "These runs use's own PAW data, which differ from the ground state's."}, "notes": ["The gradients are for atoms at rest. Vzz is the tensor's principal value of largest size. A coupling is the size of eQVzz/h, for the isotope's tabulated quadrupole moment Q (Stone, IAEA, INDC(NDS)-0833, 2021).", "Spin–orbit coupling is left out, which can move the gradients at and beside Au. In our tests it moved some heavy elements' by next to nothing, and Bi's in Bi₂Se₃ by over half."], "caution": "Some of these results are doubtful; see the notes after them.", "structure": {"cell": {"a": 8.326, "c": 4.118}, "sites": [["Ba", "2c", "1/3", "2/3", 0], ["Sr", "1a", 0, 0, 0], ["Au", "6k", 0.3311, 0, 0.5]], "relaxed_in": "r²SCAN", "starting_structure": "a calculated one from the Alexandria database"}, "values": {"sites": {"Ba": {"Vzz_1e21_V_per_m2": 0.33, "asymmetry": 0.0, "isotope": "137Ba", "quadrupole_coupling_size_MHz": 1.87, "highest_NQR_line_MHz": 0.933}, "Sr": {"Vzz_1e21_V_per_m2": -0.78, "asymmetry": 0.0, "isotope": "87Sr", "quadrupole_coupling_size_MHz": 5.72, "highest_NQR_line_MHz": 0.953}, "Au": {"Vzz_1e21_V_per_m2": 26.8, "asymmetry": 0.12, "Vzz_axis": "along c", "isotope": "197Au", "quadrupole_coupling_size_MHz": 355, "highest_NQR_line_MHz": 178}}}, "ground_state": {"method": "r²SCAN", "program": "dft", "energy_above_hull_meV_per_atom": 9, "magnetic_order": "none"}, "notes_on_the_results": {"notes": ["By Löwdin's projections in the DFT code, Au's d orbitals hold 9.75 electrons, and dxy + dx²−y² − (dxz + dyz)/2 − dz² is −0.01, with z along the axis of Vzz. These counts move charge from anions to cations, so they compare only between sites with like neighbours, and to about 0.03 electron. A positive imbalance makes Vzz more positive, but uneven p orbitals, which aren't counted, often outweigh it.", "The gradient at Au is less sure than the known error says. Those of linear gold(I) were 11 to 38% too small, and those of square-planar gold(III) up to 1.9 mm/s off, most of all where the measured one is near zero.", "At Ba and Sr, a coarser mesh of k-points may change the gradient by up to a quarter, or by 0.04 × 10²¹ V/m² where it is small."]}, "run_times": {"this_property": ["r²SCAN single point with electric field gradients (9 atoms, 2,000 k-points): 2.0 min on 4 vCPUs (Intel Xeon).", "r²SCAN single point with electric field gradients on a coarser k-mesh as a check (9 atoms, 1,024 k-points): 72 s on 4 vCPUs (Intel Xeon).", "r²SCAN single point (9 atoms, 432 k-points): 25 s on 4 vCPUs (AMD EPYC).", "Together these used 15 vCPU-minutes."]}}